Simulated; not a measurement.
{"step": "SiBr3N(CH3)2* → SiBr2N(CH3)2* + Br*", "face": "C49-TiSi₂(021)", "about": "Part of a network of reactions for the thermal atomic layer deposition of TiSi2 on itself. The slab was cut from the crystal at rev-vdW-DF2's lattice (a = 3.537, b = 13.585, c = 3.572 Å), and is 8.6 Å thick, with its lowest 56% of atoms held and Si outermost. In rev-vdW-DF2 it had the lowest surface energy, by only 0.1%, of 34 endings of 9 low-index faces that aren't polar, each in its smallest cell, at chemical potentials midway between those of the film's equilibria with its two neighbouring solids. In rev-vdW-DF2's tests of this slab with Cl, CO and an adatom, a finer k-mesh than the energies' moved an energy of adsorption by up to 0.010 eV (0.7%), a wider cell (where the site was the same) by 0.01 eV (0.8%), and more held layers by 0.04 eV (3.3%), where the percentages are of those energies' mean size. By rev-vdW-DF2's static energies this ending would take up more Si even at the film's Si-poor limit, so a lone fragment here binds to a face that would probably be partly covered. The solid TiSi2 of a cycle's reactions is the usual form, against which this one's static energy is -0.015 eV an atom in rev-vdW-DF2. The film is taken to be this form of the crystal, though it may grow in another, or be amorphous.", "method": "Plane-wave PAW DFT in our DFT code. rev-vdW-DF2 made the structures and vibrations, from starts that learned potentials proposed, and r²SCAN+rVV10, optB88-vdW and RPBE are single points on those structures. optB88-vdW is close kin to rev-vdW-DF2, so their agreement shows little, and RPBE has no dispersion, so it binds large fragments too weakly. A star marks what is adsorbed. Each fragment is alone in its cell on a clean face, where a film that grows is crowded and rough. Energies are electronic, with no zero-point energy unless they say so. The slab is Ti30Si60, with its lowest 50 atoms held, in a cell of 1.36 nm² by 27.5 Å, with a dipole correction. Its k-mesh is 2×2 shifted for structures and 3×3 for energies, which are extrapolated from a Gaussian smearing of 0.2 eV. Each energy had a search for lower electronic states. rev-vdW-DF2's also tested for a magnet, and the other methods have spin only where it found one. Wavenumbers are with the slab held still, so by the reduced mass the stretch of a bond to one of its atoms is too low, by up to about half where that atom is much the lighter. Reactants and products are each at their lowest found, and apart, from runs that aren't among those timed here. For a metal complex that any cycle doses, a whole silane, H2, O2, O3 and N2O, that is only among the forms in which it lands from the gas. Free molecules and solids were relaxed in rev-vdW-DF2 too, in cells and meshes of their own, and each method has one cutoff for them and the slab. Atoms count as bonded within 1.22 times the sum of their covalent radii plus 0.1 Å, and hollows of different stacking aren't told apart.", "search": "The learned potential PET-MAD began 18 scans and 40 guesses with the bonds half made, and refined the lowest, which it also tried at 24 other places. Another learned potential climbed from 32 copies of the lowest tops. DFT tried 2 of the lowest paths, and a lower one may exist. Moves between sites and conformers are taken to be faster than the step. One calculator jumped between all these structures, which is the likely cause of any warning on its trajectory's energy.", "known_errors": ["Against 15 barriers of small molecules on Ru, Rh, Ir and NiAl, derived from measurements (three are those of functionals that match molecular beams, one of them RPBE), the mean absolute error was 0.41 eV (46% of the mean size) in rev-vdW-DF2, 0.50 (55%) in r²SCAN+rVV10, 0.35 (39%) in optB88-vdW and 0.16 (18%) in RPBE. On average rev-vdW-DF2 put the 7 from the gas 0.56 eV (77%) too low, the 5 splittings on the surface 0.29 eV (31%) too low and the 3 recombinations 0.28 eV (22%) too high. In rev-vdW-DF2, 29 differences between them of over 0.2 eV (0.87 on average) were 58% off, and 86% had the right sign. So rev-vdW-DF2 missed our pass mark (0.2 eV and 25%, with differences under 50% off and 85% right in sign). RPBE met it. Trends between faces are barely tested. No measured case had a halogen, a precursor or a large ligand, or was on Mo or a silicide.", "A random 162 steps were searched again on PET-MAD alone, about three times as hard and from another seed. In rev-vdW-DF2 its top was over 0.1 eV lower (about 14% of a typical barrier) in 24, and that much higher in 11. Only 10 of the lower ones were converged saddles that lead to the products, and those were at most 0.5 eV lower.", "As a test of the program alone, VASP made r²SCAN+rVV10 single points on the same structures for 1099 steps of smaller fragments without spin. Its barriers differed from our DFT code's by a mean 0.004 eV (0.6% of their mean size), and by at most 0.03."], "outcome": "The top is a saddle that was converged on DFT's forces, with a negative curvature along its mode. DFT relaxations from its two sides gave the structures before and after it. Those could stop at 0.05 eV/Å, so either may be a shelf and no true minimum.", "top_above_the_reactants_eV": {"rev-vdW-DF2": 0.31, "r²SCAN+rVV10": 0.52, "optB88-vdW": 0.39, "RPBE": 0.68, "range": "0.37 eV, 78% of their mean size (0.21 eV without RPBE)"}, "top_above_the_free_molecule_eV": {"rev-vdW-DF2": -0.44, "r²SCAN+rVV10": -0.24, "optB88-vdW": -0.49, "RPBE": 1.03, "range": "1.52 eV, 276% of their mean size (0.25 eV without RPBE)", "signs": "differ, but only by RPBE's"}, "reaction_energy_eV": {"rev-vdW-DF2": -1.31, "r²SCAN+rVV10": -1.28, "optB88-vdW": -1.13, "RPBE": -0.75, "range": "0.56 eV, 50% of their mean size (0.18 eV without RPBE)", "signs": "agree"}, "rates": {"about": "By transition-state theory, at kT/h over the highest in free energy of the top and the two sides, with no tunnelling, diffusion or count of equivalent paths. Where two fragments meet, a constant is per site, and is to be multiplied by both coverages. The adsorbate's atoms vibrate harmonically on a rigid slab, with imaginary modes and those under 50 cm⁻¹ raised to that, which understates the entropy of what is loosely bound.", "°C": [200, 300, 400], "forward": {"rev-vdW-DF2_zero_point_change_to_the_top_eV": -0.02, "rev-vdW-DF2_prefactor_over_the_top_at_300_°C_per_s": "1.5e+12", "log10_rate_constant_per_s": {"rev-vdW-DF2": [9.0, 9.6, 10.0], "r²SCAN+rVV10": [6.8, 7.8, 8.5], "optB88-vdW": [8.2, 8.9, 9.4], "RPBE": [5.1, 6.4, 7.2], "range": [3.9, 3.2, 2.8], "range_without_RPBE": [2.2, 1.8, 1.5]}}, "backward": {"rev-vdW-DF2_zero_point_change_to_the_top_eV": -0.02, "rev-vdW-DF2_prefactor_over_the_top_at_300_°C_per_s": "5.8e+12", "log10_rate_constant_per_s": {"rev-vdW-DF2": [-4.4, -1.4, 0.7], "r²SCAN+rVV10": [-6.2, -2.9, -0.6], "optB88-vdW": [-3.2, -0.4, 1.6], "RPBE": [-2.4, 0.3, 2.1], "range": [3.8, 3.2, 2.7], "range_without_RPBE": [3.0, 2.5, 2.2]}}, "from_the_gas": {"about": "Of an ideal gas that is trapped at every collision, and then either leaves or takes this step, on 15 sites a nm².", "collisions_per_site_and_s_at_10_Pa": [4600.0, 4200.0, 3800.0], "log10_chance_per_collision": {"rev-vdW-DF2": [-2.1, -2.7, -3.1], "r²SCAN+rVV10": [-4.1, -4.4, -4.6], "optB88-vdW": [-1.5, -2.2, -2.7], "RPBE": [-17.7, -15.6, -14.1], "range": [16.2, 13.4, 11.4], "range_without_RPBE": [2.6, 2.2, 1.9]}}}, "in_rev-vdW-DF2": {"apart": {"SiBr3N(CH3)2*": "no bond to the slab", "Br*": "Br to 1 Si and 1 Ti", "SiBr2N(CH3)2*": "N to 1 Si; Si to 1 Si and 1 Ti"}, "along_the_path": {"before": {"eV_against_the_top_on_the_structures_mesh": -0.28, "parting_Si10–Br12_Å": 2.21, "bonded": "no bond to the slab"}, "top": {"eV_against_the_top_on_the_structures_mesh": 0.0, "parting_Si10–Br12_Å": 2.54, "bonded": "N to 1 Si; Br to 1 Si and 1 Ti"}, "after": {"eV_against_the_top_on_the_structures_mesh": -1.09, "parting_Si10–Br12_Å": 3.9, "bonded": "N to 1 Si; Si to 1 Si; Br to 1 Si and 1 Ti"}}, "at_the_top": {"bonds_to_the_slab_Å": {"N5–Si(s)": [2.2], "Br12–Si(s)": [2.69], "Br12–Ti(s)": [2.73]}, "own_bonds_Å": {"C1–N5": 1.49, "N5–C6": 1.49, "N5–Si10": 1.85, "Si10–Br11": 2.27, "Si10–Br12": 2.54, "Si10–Br13": 2.27}, "bader_charge_e": -0.46, "bader_charges_e": {"C1": 0.28, "N5": -1.42, "C6": 0.25, "Si10": 1.91, "Br11": -0.61, "Br12": -0.43, "Br13": -0.62}, "work_function_eV": {"clean": 4.95, "with_it": 4.65}, "d_band_centre_of_the_bonded_atoms_when_clean_eV": 1.01, "largest_move_of_a_slab_atom_Å": 0.21, "wavenumbers_cm-1": "63i 25 31 31 54 65 75 108 124 127 163 175 186 250 259 283 361 371 421 439 543 856 994 1066 1089 1130 1197 1380 1405 1417 1426 1435 1446 2923 2927 2988 2997 3025 3043", "structure_Å": "C1 0.00 0.00 2.74; H2 -0.10 0.11 3.83; H3 1.06 0.09 2.46; H4 -0.57 0.80 2.24; N5 -0.55 -1.31 2.30; C6 -2.00 -1.37 2.65; H7 -2.13 -1.26 3.74; H8 -2.44 -2.32 2.32; H9 -2.52 -0.55 2.14; Si10 0.30 -2.80 3.00; Br11 2.52 -2.32 2.98; Br12 -0.80 -4.62 1.62; Br13 -0.27 -2.85 5.20; Si(s) -0.49 -1.46 0.11; Ti(s) -0.23 -3.86 -0.95; Si(s) -2.01 -5.97 -0.37"}}, "notes": ["SiBr3N(CH3)2* is taken as it lands from the gas, with no full bond from its Si to the slab. A form with one may be much lower, and may be the one in which it lands on another face.", "In RPBE the reactant lies above the free molecule at this structure, so that method's rates here mean little."], "run_times": ["a search for a fragment's poses with the learned potential PET-MAD (103 atoms): 998 s on 16 vCPUs (AMD EPYC).", "a search for a step's saddles with the learned potential PET-MAD (103 atoms): 1,242 s on 16 vCPUs (AMD EPYC).", "rev-vdW-DF2 search for a saddle and its ends in our DFT code, with the learned potential PET-MAD choosing the steps (103 atoms): 1,505 s on 16 vCPUs (Intel Xeon).", "rev-vdW-DF2 relaxation of a slab in our DFT code (90 atoms): 52 s on 16 vCPUs (Intel Xeon).", "rev-vdW-DF2 single point on a slab in our DFT code, with a search for lower electronic states, 3 runs (90 to 103 atoms): 22 to 634 s each on 16 vCPUs (AMD EPYC, Intel Xeon).", "r²SCAN+rVV10 single point on a slab in our DFT code, with a search for lower electronic states, 2 runs (90 to 103 atoms): 124 to 406 s each on 16 vCPUs (AMD EPYC, Intel Xeon).", "optB88-vdW single point on a slab in our DFT code, with a search for lower electronic states, 2 runs (90 to 103 atoms): 68 to 89 s each on 16 vCPUs (Intel Xeon).", "RPBE single point on a slab in our DFT code, with a search for lower electronic states, 2 runs (90 to 103 atoms): 38 to 105 s each on 16 vCPUs (AMD EPYC, Intel Xeon).", "searches for saddles and their ends with a learned potential, and not DFT (103 atoms): 36 s on one shared H100.", "rev-vdW-DF2 force constants of an adsorbate by finite differences in our DFT code, 3 runs (103 atoms): 514 to 1,766 s each on 16 vCPUs (AMD EPYC, Intel Xeon)."]}